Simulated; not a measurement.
{"formula": "Li3TeSe3Cl", "space_group": "R3m", "property": "spin–orbit splittings at the band edges", "method": {"name": "r²SCAN with spin–orbit coupling", "program": "dft", "known_error": "In our tests on 11 semiconductors with no atom heavier than tellurium, r²SCAN's split-off energies were typically 5% under the measured ones (in Carrier and Wei, arXiv:cond-mat/0403409), while its gaps are usually too narrow, and its spin splittings have had only one test against measurement (Sakano et al., arXiv:1205.3005)."}, "notes": ["The bands, and so the gap, were made self-consistent with spin–orbit coupling, with no atom moved.", "Coordinates of k are in the reciprocal axes of the conventional cell.", "The remaining notes are on the crystal's structure and ground state.", "The gap in r²SCAN+rVV10 is typically 20 to 30% too narrow, by our tests."], "structure": {"cell": {"a": 7.832, "c": 11.418}, "sites": [["Li", "9b", 0.1683, 0.8317, 0], ["Te", "3a", 0, 0, 0.6579], ["Se", "9b", 0.1678, 0.8322, 0.2263], ["Cl", "3a", 0, 0, 0.9906]], "relaxed_in": "r²SCAN+rVV10", "starting_structure": "a calculated one, made by putting other elements into a structure from the Materials Project or the Crystallography Open Database and relaxing it with the learned potential PET-OMat"}, "values": {"r²SCAN_gap_without_the_coupling_eV": 1.98, "r²SCAN_gap_with_the_coupling_eV": 1.94, "valence_top_at": "zone-boundary point k = (0, 0, 1.5)", "conduction_bottom_at": "near k = (0.01, 0, 0.81)", "valence_spin_splitting_meV": 0, "valence_spin_splitting_coefficient_α_eV_Å": 0.08, "conduction_spin_splitting_meV": 9}, "ground_state": {"method": "r²SCAN+rVV10", "program": "dft", "energy_above_hull_meV_per_atom": 47, "magnetic_order": "none"}, "notes_on_the_results": {"notes": ["Without the coupling, neither edge is a threefold level that lies clear of the other bands, so no split-off energy is given.", "Spins at the valence edge: the band's two branches lie within 1 meV of each other. Near the zone-boundary point k = (0, 0, 1.5) they part by 2αk, with a linear coefficient α of 0.08 eV Å across [0 0 1] and next to nothing along it. The spins circle round the point at right angles to k, in Rashba's pattern. Their component along any one axis makes up at most 50% of their squared length, with each direction of k weighted by its splitting squared. Rashba's pattern makes up 100% of the spins' squared length, with the same weights.", "Spins at the conduction edge: the band's two branches lie 9.0 meV apart. The edge is a valley away from the k-points at which time reversal makes them meet, so it has no linear coefficient. Of such points the band comes nearest to the edge at Γ, 242 meV higher, near which its branches part by 2αk, with α of 0.64 eV Å across [0 0 1] and next to nothing along it."]}, "run_times": {"this_property": ["r²SCAN single point, 2 runs (8 atoms): 4 s (50 k-points) and 18 s (200 k-points) on 4 vCPUs.", "r²SCAN single point with band energies, 3 runs (8 atoms, 50 k-points): from 5 s (bands at 11 k-points) to 13 s (bands at 61 k-points) on 4 vCPUs, summing to 30 s.", "r²SCAN+SOC single point with band energies (8 atoms, 50 k-points, with a search for the band edges over many further k-points): 18 s on 16 vCPUs (Intel Xeon).", "Together these used 8.3 vCPU-minutes."]}}